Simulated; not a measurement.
{"formula": "HfTi4Mn", "space_group": "C2/m", "property": "electric field gradients and quadrupole couplings", "method": {"name": "r²SCAN", "program": "dft", "known_error": "In our tests on 74 crystals, 83 quadrupole couplings of various elements lay typically 10% from the measured ones, and within 25% four times in five, though small ones can be far off."}, "notes": ["The gradients are for atoms at rest. Vzz is the tensor's principal value of largest size. A coupling is the size of eQVzz/h, for the isotope's tabulated quadrupole moment Q (Stone, IAEA, INDC(NDS)-0833, 2021). A site's number counts its element's sites in the structure's order.", "Spin–orbit coupling is left out, which can move the gradients at and beside Hf. In our tests it moved some heavy elements' by next to nothing, and Bi's in Bi₂Se₃ by over half."], "caution": "Some of these results are doubtful; see the notes after them.", "structure": {"cell": {"a": 9.591, "b": 4.476, "c": 5.515, "beta": 122.62}, "sites": [["Hf", "2a", 0, 0, 0], ["Ti", "4i", 0.2843, 0, 0.6385], ["Ti", "4i", 0.3579, 0, 0.2037], ["Mn", "2c", 0, 0, 0.5]], "relaxed_in": "r²SCAN", "starting_structure": "a calculated one from the Alexandria database"}, "values": {"sites": {"Hf": {"Vzz_1e21_V_per_m2": 15.1, "asymmetry": 0.63, "isotope": "177Hf", "quadrupole_coupling_size_MHz": 1231, "highest_NQR_line_MHz": 253}, "Ti1": {"Vzz_1e21_V_per_m2": -1.8, "asymmetry": 0.18, "isotope": "49Ti", "quadrupole_coupling_size_MHz": 10.8, "highest_NQR_line_MHz": 2.3}, "Ti2": {"Vzz_1e21_V_per_m2": -2.19, "asymmetry": 0.84, "isotope": "49Ti", "quadrupole_coupling_size_MHz": 13.1, "highest_NQR_line_MHz": 2.59}, "Mn": {"Vzz_1e21_V_per_m2": 2.81, "asymmetry": 0.6, "Vzz_axis": "towards a neighbouring Ti", "isotope": "55Mn", "quadrupole_coupling_size_MHz": 22.4, "highest_NQR_line_MHz": 6.34}}}, "ground_state": {"method": "r²SCAN", "program": "dft", "energy_above_hull_meV_per_atom": 40, "magnetic_order": "none"}, "notes_on_the_results": {"notes": ["By Löwdin's projections, Mn's d orbitals hold 6.08 electrons, and dxy + dx²−y² − (dxz + dyz)/2 − dz² is −0.04, with z along the axis of Vzz. These counts move charge from anions to cations, so they compare only between sites with like neighbours, and to about 0.03 electron. A positive imbalance makes Vzz more positive, but uneven p orbitals, which aren't counted, often outweigh it.", "At Hf, Ti1 and Ti2, a coarser mesh of k-points may change the gradient by up to a quarter, or by 0.04 × 10²¹ V/m² where it is small.", "Where the asymmetry is near 1, Vzz's sign and axis say little."]}, "run_times": {"this_property": ["r²SCAN single point with electric field gradients, 2 runs (6 atoms): 18 s (1,944 k-points) and 36 s (3,888 k-points) on 16 vCPUs (AMD EPYC).", "r²SCAN single point (6 atoms, 864 k-points): 48 s on 4 vCPUs (AMD EPYC).", "Together these used 18 vCPU-minutes."]}}